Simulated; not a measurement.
{"step": "Ru(acac)2* → Ru(acac)* + acac*", "abbreviations": {"acac": "acetylacetonate, C5H7O2"}, "face": "Ru(10-15)", "about": "Part of a network of reactions for the thermal atomic layer deposition of Ru on itself. The slab was cut from the crystal at rev-vdW-DF2's lattice (a = 2.711, c = 4.276 Å), and is 7.2 Å thick, with its lowest 50% of atoms held. It has narrow (0001) terraces, between steps of both close-packed sorts. In rev-vdW-DF2's tests of this slab with Cl, CO and an adatom, a finer k-mesh than the energies' moved an energy of adsorption by up to 0.01 eV (0.6%), a wider cell (where the site was the same) by 0.01 eV (0.6%), and more held layers by 0.13 eV (7.0%), where the percentages are of those energies' mean size.", "method": "Plane-wave PAW DFT in our DFT code. rev-vdW-DF2 made the structures and vibrations, from starts that learned potentials proposed, and r²SCAN+rVV10, optB88-vdW and RPBE are single points on those structures. optB88-vdW is close kin to rev-vdW-DF2, so their agreement shows little, and RPBE has no dispersion, so it binds large fragments too weakly. A star marks what is adsorbed. Each fragment is alone in its cell on a clean face, where a film that grows is crowded and rough. Energies are electronic, with no zero-point energy unless they say so. The slab is Ru100, with its lowest 50 atoms held, in a cell of 1.69 nm² by 25 Å, with a dipole correction. Its k-mesh is 2×2 shifted for structures and 2×2 shifted for energies, which are extrapolated from a Gaussian smearing of 0.2 eV. Each energy had a search for lower electronic states. rev-vdW-DF2's also tested for a magnet, and the other methods have spin only where it found one. Wavenumbers are with the slab held still, so by the reduced mass the stretch of a bond to one of its atoms is too low, by up to about half where that atom is much the lighter. Reactants and products are each at their lowest found, and apart, from runs that aren't among those timed here. Atoms count as bonded within 1.22 times the sum of their covalent radii plus 0.1 Å, and hollows of different stacking aren't told apart.", "search": "The learned potential PET-MAD began 32 scans, and refined the lowest, which it also tried at 24 other places. Another learned potential climbed from 32 copies of the lowest tops. A second search began from a low pose of Ru(acac)2* that DFT had relaxed. DFT tried 6 of the lowest paths, and a lower one may exist. Moves between sites and conformers are taken to be faster than the step. One calculator jumped between all these structures, which is the likely cause of any warning on its trajectory's energy.", "known_errors": ["Against 15 barriers of small molecules on Ru, Rh, Ir and NiAl, derived from measurements (three are those of functionals that match molecular beams, one of them RPBE), the mean absolute error was 0.41 eV (46% of the mean size) in rev-vdW-DF2, 0.50 (55%) in r²SCAN+rVV10, 0.35 (39%) in optB88-vdW and 0.16 (18%) in RPBE. On average rev-vdW-DF2 put the 7 from the gas 0.56 eV (77%) too low, the 5 splittings on the surface 0.29 eV (31%) too low and the 3 recombinations 0.28 eV (22%) too high. In rev-vdW-DF2, 29 differences between them of over 0.2 eV (0.87 on average) were 58% off, and 86% had the right sign. So rev-vdW-DF2 missed our pass mark (0.2 eV and 25%, with differences under 50% off and 85% right in sign). RPBE met it. Trends between faces are barely tested. No measured case had a halogen, a precursor or a large ligand, or was on Mo or a silicide.", "In all 26 whole reactions that were checked against tabulated enthalpies (of metal halides, carbonyls and RuO₄), all four methods put the way from the gaseous precursor to the film too far uphill, by a mean 1.6 to 1.9 eV a molecule (47% to 57% of the mean size). Their spread doesn't show this error, and how it's shared among the steps is unknown.", "A random 162 steps were searched again on PET-MAD alone, about three times as hard and from another seed. In rev-vdW-DF2 its top was over 0.1 eV lower (about 14% of a typical barrier) in 24, and that much higher in 11. Only 10 of the lower ones were converged saddles that lead to the products, and those were at most 0.5 eV lower.", "As a test of the program alone, VASP made r²SCAN+rVV10 single points on the same structures for 1099 steps of smaller fragments without spin. Its barriers differed from our DFT code's by a mean 0.004 eV (0.6% of their mean size), and by at most 0.03."], "outcome": "The top is a saddle that was converged on DFT's forces, with a negative curvature along its mode. DFT relaxations from its two sides gave the structures before and after it. Those could stop at 0.05 eV/Å, so either may be a shelf and no true minimum.", "top_above_the_reactants_eV": {"rev-vdW-DF2": 0.34, "r²SCAN+rVV10": 0.41, "optB88-vdW": 0.33, "RPBE": 0.24, "range": "0.17 eV, 52% of their mean size (0.08 eV without RPBE)"}, "reaction_energy_eV": {"rev-vdW-DF2": -0.37, "r²SCAN+rVV10": -0.36, "optB88-vdW": -0.37, "RPBE": -0.48, "range": "0.12 eV, 30% of their mean size (0.01 eV without RPBE)", "signs": "agree"}, "rates": {"about": "By transition-state theory, at kT/h over the highest in free energy of the top and the two sides, with no tunnelling, diffusion or count of equivalent paths. Where two fragments meet, a constant is per site, and is to be multiplied by both coverages. The adsorbate's atoms vibrate harmonically on a rigid slab, with imaginary modes and those under 50 cm⁻¹ raised to that, which understates the entropy of what is loosely bound.", "°C": [200, 300, 400], "forward": {"rev-vdW-DF2_zero_point_change_to_the_top_eV": -0.01, "rev-vdW-DF2_prefactor_over_the_top_at_300_°C_per_s": "3.8e+12", "log10_rate_constant_per_s": {"rev-vdW-DF2": [9.0, 9.7, 10.1], "r²SCAN+rVV10": [8.3, 9.0, 9.6], "optB88-vdW": [9.2, 9.8, 10.2], "RPBE": [10.1, 10.6, 10.9], "range": [1.8, 1.6, 1.3], "range_without_RPBE": [0.9, 0.8, 0.6]}}, "backward": {"rev-vdW-DF2_zero_point_change_to_the_top_eV": -0.02, "rev-vdW-DF2_prefactor_over_the_top_at_300_°C_per_s": "5.7e+12", "log10_rate_constant_per_s": {"rev-vdW-DF2": [5.4, 6.7, 7.6], "r²SCAN+rVV10": [4.8, 6.2, 7.2], "optB88-vdW": [5.5, 6.8, 7.7], "RPBE": [5.3, 6.6, 7.5], "range": [0.7, 0.6, 0.5], "range_without_RPBE": [0.7, 0.6, 0.5]}}}, "in_rev-vdW-DF2": {"apart": {"Ru(acac)2*": "Ru to 5 Ru; C to 1 Ru (×4); O to 1 Ru (×3)", "Ru(acac)*": "Ru to 5 Ru; O to 1 Ru (×2); C to 1 Ru (×2)", "acac*": "O to 1 Ru (×2); C to 1 Ru (×2)"}, "along_the_path": {"before": {"eV_against_the_top_on_the_structures_mesh": -0.34, "parting_Ru1–O15_Å": 2.16, "bonded": "Ru to 5 Ru; C to 1 Ru (×4); O to 1 Ru (×3)"}, "top": {"eV_against_the_top_on_the_structures_mesh": 0.0, "parting_Ru1–O15_Å": 2.73, "bonded": "Ru to 5 Ru; O to 1 Ru (×3); C to 1 Ru (×4)"}, "after": {"eV_against_the_top_on_the_structures_mesh": -0.03, "parting_Ru1–O15_Å": 3.02, "bonded": "Ru to 5 Ru; O to 1 Ru (×2); C to 1 Ru (×4); O to 2 Ru"}}, "at_the_top": {"bonds_to_the_slab_Å": {"Ru1–Ru(s)": [2.47, 2.55, 2.58, 2.67, 2.67], "O7–Ru(s)": [2.04], "C8–Ru(s)": [2.26], "C10–Ru(s)": [2.2], "O15–Ru(s)": [2.11], "O21–Ru(s)": [2.11], "C22–Ru(s)": [2.22], "C24–Ru(s)": [2.25]}, "own_bonds_Å": {"C2–C6": 1.5, "C6–O7": 1.29, "C6–C8": 1.42, "C8–C10": 1.44, "C10–C11": 1.51, "C10–O15": 1.38, "C16–C20": 1.5, "C20–O21": 1.27, "C20–C22": 1.45, "C22–C24": 1.46, "C24–C25": 1.51, "Ru1–O29": 1.96, "C24–O29": 1.35}, "bader_charge_e": -1.19, "bader_charges_e": {"Ru1": 0.37, "C2": 0.01, "C6": 0.74, "O7": -1.09, "C8": -0.13, "C10": 0.45, "C11": 0.02, "O15": -1.0, "C16": -0.0, "C20": 0.82, "O21": -1.1, "C22": -0.15, "C24": 0.52, "C25": 0.02, "O29": -1.01}, "work_function_eV": {"clean": 4.87, "with_it": 4.2}, "d_band_centre_of_the_bonded_atoms_when_clean_eV": -1.42, "largest_move_of_a_slab_atom_Å": 0.12, "wavenumbers_cm-1": "64i 49 60 68 74 77 92 95 111 125 141 154 168 183 185 198 209 234 238 244 259 278 311 339 344 362 381 384 411 485 486 503 544 572 605 620 623 800 802 815 862 890 891 952 961 966 987 989 992 994 1001 1105 1124 1195 1203 1230 1241 1325 1330 1337 1348 1359 1369 1385 1396 1399 1405 1413 1413 1415 1426 1449 1484 2793 2872 2901 2901 2929 2939 2975 2989 3013 3015 3035 3050 3057 3070", "structure_Å": "Ru1 0.00 0.00 0.56; C2 -5.90 -3.57 2.85; H3 -6.66 -3.78 2.08; H4 -5.50 -4.52 3.23; H5 -6.41 -3.03 3.66; C6 -4.83 -2.69 2.27; O7 -5.24 -1.55 1.83; C8 -3.47 -3.11 2.29; H9 -3.28 -4.04 2.84; C10 -2.29 -2.41 1.85; C11 -0.96 -2.79 2.45; H12 -0.79 -2.19 3.36; H13 -0.92 -3.86 2.70; H14 -0.13 -2.57 1.75; O15 -2.35 -1.10 1.42; C16 4.41 1.90 3.02; H17 4.13 2.43 3.94; H18 5.08 1.06 3.24; H19 4.95 2.62 2.38; C20 3.21 1.42 2.27; O21 3.20 0.21 1.87; C22 2.13 2.35 2.02; H23 2.34 3.38 2.32; C24 0.73 1.95 2.07; C25 -0.30 2.99 2.47; H26 -0.39 3.02 3.58; H27 -1.28 2.75 2.05; H28 0.00 4.02 2.16; O29 0.38 0.68 2.36; Ru(s) -0.65 1.17 -1.52; Ru(s) 0.70 -1.33 -1.51; Ru(s) -1.97 -1.14 -0.65; Ru(s) 1.37 2.21 -0.06; Ru(s) 2.58 -0.21 -0.11; Ru(s) -4.44 -0.90 0.07; Ru(s) -3.13 -3.42 0.08"}}, "notes": ["Whatever has over nine atoms other than H is in a wider cell than the rest. Each energy is taken against its own cell's clean slab."], "run_times": ["a search for a fragment's poses with the learned potential PET-MAD (129 atoms): 1,511 s on 16 vCPUs (AMD EPYC).", "a search for a step's saddles with the learned potential PET-MAD, 2 runs (129 atoms): 2,230 to 2,581 s each on 16 vCPUs (AMD EPYC, AMD EPYC 9755).", "rev-vdW-DF2 search for a saddle and its ends in our DFT code, with the learned potential PET-MAD choosing the steps, 2 runs (129 atoms): 2,079 to 4,554 s each on 16 vCPUs (AMD EPYC, AMD EPYC 9755).", "rev-vdW-DF2 relaxation of a slab in our DFT code (100 atoms): 60 s on 16 vCPUs (AMD EPYC).", "rev-vdW-DF2 single point on a slab in our DFT code, with a search for lower electronic states, 3 runs (100 to 129 atoms): 44 to 1,300 s each on 16 vCPUs (AMD EPYC, Intel Xeon 6975P-C).", "r²SCAN+rVV10 single point on a slab in our DFT code, with a search for lower electronic states, 2 runs (100 to 129 atoms): 226 to 476 s each on 16 vCPUs (AMD EPYC, Intel Xeon 6975P-C).", "optB88-vdW single point on a slab in our DFT code, with a search for lower electronic states, 2 runs (100 to 129 atoms): 54 to 125 s each on 16 vCPUs (AMD EPYC, Intel Xeon 6975P-C).", "RPBE single point on a slab in our DFT code, with a search for lower electronic states, 2 runs (100 to 129 atoms): 59 to 137 s each on 16 vCPUs (AMD EPYC 9755, Intel Xeon).", "searches for saddles and their ends with a learned potential, and not DFT (129 atoms): 45 s on one shared H100.", "rev-vdW-DF2 force constants of an adsorbate by finite differences in our DFT code, 5 runs (129 atoms): 2,711 to 4,757 s each on 16 vCPUs (AMD EPYC 9755, Intel Xeon Platinum 8259CL)."]}